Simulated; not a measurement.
{"formula": "AgBi2VO6", "space_group": "R3", "property": "band gap", "method": {"name": "HSE06, without phonons or spin–orbit coupling, but for the values that name the coupling", "program": "dft", "known_error": "In our tests on 25 oxides of early transition metals to which it gave 2 to 4 eV, HSE06 missed the measured gap, mostly an edge of absorption, by 0.4 eV on average, and was usually too wide."}, "notes": ["HSE06's band edges were sought on its k-mesh, at points where the ground state's bands lie at or near their edges, and where its own levels pointed to a narrower gap. So a place that symmetry doesn't fix is usually taken from those bands, and is only rough.", "The change that spin–orbit coupling makes to the gap is from HSE06 made self-consistent with it.", "Coordinates of k are in the reciprocal axes of the conventional cell."], "caution": "The crystal's structure or ground state is in some doubt; see the notes after the results.", "values": {"band_gap_eV": 2.66, "gap_type": "indirect", "valence_top_at": "near k = (0.28, 0, 0.45)", "conduction_bottom_at": "near k = (0.32, −0.16, 1.25)", "least_direct_gap_eV": 2.77, "least_direct_gap_at": "near k = (0.31, −0.1, 1.04)", "band_gap_with_spin_orbit_eV": 2.42, "least_direct_gap_with_spin_orbit_eV": 2.53}, "structure": {"cell": {"a": 5.808, "c": 14.346}, "sites": [["Ag", "3a", 0, 0, 0], ["Bi", "3a", 0, 0, 0.2533], ["Bi", "3a", 0, 0, 0.75], ["V", "3a", 0, 0, 0.4692], ["O", "9b", 0.0064, 0.7453, 0.3638], ["O", "9b", 0.0592, 0.2946, 0.5225]], "relaxed_in": "r²SCAN", "starting_structure": "a calculated one from the Alexandria database"}, "ground_state": {"method": "r²SCAN", "program": "dft", "energy_above_hull_meV_per_atom": 89, "band_gap_eV": 1.74, "band_gap_with_spin_orbit_eV": 1.55, "magnetic_order": "none"}, "notes_on_the_results": {"notes": ["The remaining notes are on the crystal's structure and ground state.", "By learned potentials' estimate, a mixture with Bi₃VO₇ (from OQMD, space group P-1), which is large and not calculated here, lies about 6 meV per atom below the lowest calculated mixture of competing phases. That is too little for an estimate to count, so the energy above the hull may be too low. The estimate rests on a structure that a learned potential relaxed, and DFT didn't."]}, "run_times": {"this_property": ["HSE06 single point with band energies, 2 runs (10 atoms): 14 s (3×3×3 k-mesh, bands at 5 k-points) and 25 s (4×4×4 k-mesh, bands at 3 k-points) on 16 vCPUs (AMD EPYC).", "HSE06+SOC single point with band energies (10 atoms, 3×3×3 k-mesh, bands at 5 k-points): 1.8 min on 16 vCPUs (AMD EPYC).", "Together these used 39 vCPU-minutes."]}}